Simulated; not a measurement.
{"formula": "TaNb2Au", "space_group": "P4mm", "property": "orbital make-up of the electronic states", "method": {"name": "r²SCAN, with Löwdin's projections of the states", "program": "our DFT code", "known_error": "In our tests on 61 crystals, our DFT code and VASP agreed within 0.05 eV on a centre and 1 point on a share nine times in ten, but another choice of orbitals often changes a share by 10 to 60% of itself, and typically moves a centre by 0.1 eV, or by 0.3 for an early metal's d and 0.7 for a metal's p."}, "notes": ["Our DFT code projects the states on free atoms' orbitals, made orthogonal by Löwdin's method, and our own script averages over energy, so counts and shares are approximate.", "A shell's centre is the mean energy of the middle 80% of its filled states, over all its element's atoms, and its marks are the means around their 10% and 90% points. Its count includes its share of the bonds, so a formally empty shell has one too.", "Energies are from the Fermi level, and states are counted down to −12 eV, or −17 for Ta 5d and Nb 4d. A shell may have gaps between its marks, so its centre is a mean and needn't be a level. Weight in a distant band can pull a mark far out, and the centre too.", "Densities of states are of both spins, and are converged to about 5%, except beside narrow peaks and in dips. Those at the Fermi level are averaged over about 0.1 eV, so beside a steep edge they take in its tail.", "The rest of the states lies in shells that aren't named, such as most elements' outer s, or in no orbital, as between the atoms. Most metals' empty p shells aren't projected on, so their neighbours' counts and shares take in part of that weight.", "These states are calculated without spin–orbit coupling, which would split Au 5d and Ta 5d."], "values": {"filled_shells": {"Ta 5d": {"electrons_per_atom": 3.9, "centre_eV": -2.16, "lower_mark_eV": -5.5, "upper_mark_eV": -0.4}, "Nb 4d": {"electrons_per_atom": 4.3, "centre_eV": -1.95, "lower_mark_eV": -4.6, "upper_mark_eV": -0.5}, "Au 5d": {"electrons_per_atom": 9.5, "centre_eV": -5.44, "lower_mark_eV": -6.2, "upper_mark_eV": -3.4}}, "states_at_the_fermi_level_per_eV_per_atom": 0.82, "mean_states_per_eV_per_atom_in_ranges_from_the_fermi_level": {"−1.5 to 0 eV": 1.02, "−0.3 to 0 eV": 0.83, "0 to 0.3 eV": 0.98, "0 to 1.5 eV": 0.73}, "shares_at_the_fermi_level_percent": {"Nb 4d": 49, "Ta 5d": 29, "Au 5d": 5, "the rest": 17}, "states_at_the_fermi_level_per_eV_per_atom_of_its_element": {"Ta 5d": 0.94, "Nb 4d": 0.81, "Au 5d": 0.17}}, "structure": {"cell": {"a": 3.376, "c": 6.242}, "sites": [["Ta", "1a", 0, 0, 0], ["Nb", "1a", 0, 0, 0.478], ["Nb", "1b", 0.5, 0.5, 0.2399], ["Au", "1b", 0.5, 0.5, 0.7416]], "relaxed_in": "r²SCAN", "starting_structure": "a calculated one from the Alexandria database"}, "ground_state": {"method": "r²SCAN", "program": "our DFT code", "energy_above_hull_meV_per_atom": 62, "magnetic_order": "none"}, "notes_on_the_results": {"notes": ["Within 1.5 eV of the Fermi level the density of states, per eV and atom and averaged over about 0.1 eV, is highest (1.44) at −1.40 eV. It stays above half of that from −2.43 to +0.42 eV, which reaches beyond those 1.5 eV. Within 1.5 eV of the Fermi level it is lowest (0.48) at +0.60 eV."]}, "run_times": {"this_property": ["Our DFT code, r²SCAN single point with density of states (4 atoms, 726 k-points, 3,971-point k-mesh for the density of states): 55 s on 4 vCPUs (Intel Xeon)."]}}